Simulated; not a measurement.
{"material": "amorphous SiO₂/largely crystalline HfO₂ with an oxide layer of 75% Al and 25% La", "family": "dipole layers between amorphous silica and largely crystalline hafnia", "design": {"dopant": "Al", "codopant": "La", "share": 25}, "added_cations_1e14_per_cm2": {"Al": 5.44, "La": 1.81}, "method": "Learned potentials made this structure. NEP89 quenched the two films, and PET-MAD relaxed them, and then, with every mass set to 25 u, melted the middle of the stack at 5000 K, held it at 3200 K for 4.5 ps, cooled it to 1400 K in 9 ps and then to 100 K, and relaxed it. r²SCAN at 500 eV (PAW, Γ point, dipole correction) then relaxed it for up to 12 steps, towards 0.12 eV/Å. Atoms tagged 0 stayed where the potentials put them, and those tagged 2 moved as one body. The undoped stacks' and crystalline oxides' values were calculated beforehand in the DFT code, with the same PAW files. A threshold shift is the vacuum step of a blank, which is the same stack with a layer of HfO₂, less this stack's.", "check_against_measurements": "This method missed its check: for six elements, differences between mean shifts were 0.32 V off, where 0.25 was allowed and predicting no change gives 0.44. That supports a large change's direction, and not its size. The other quantities are unchecked. Measured with Al alone, in other stacks: +40 mV for each 10¹⁴/cm² (Suarez-Segovia et al., IEEE Electron Device Letters), and +0.12 V for 0.56 nm of its oxide (Zheng et al., IEEE Transactions on Electron Devices, 2022).", "limits": "There is no silicon channel, gate metal or fixed charge, and the layer was put at the interface by hand. The potentials have no explicit long-range electrostatics. PET-MAD's energies favour large dipoles more than r²SCAN's do, so it probably exaggerates differences between layers. The slab's free faces can set its gap. The melt's height is fixed by an assumed volume for each oxide, which the added thickness mostly repeats.", "note": "This is one small glass. Its step scatters from glass to glass by 0.6 to 1.2 V, depending on the layer, so only the mean of many is a prediction. A state's shares are as the DFT code divides it among the atoms, and another division would give other shares.", "zero_of_the_shifts": "The blank only adds HfO₂ to HfO₂, which should shift nothing, yet its vacuum step lies 0.26 ± 0.05 V from that of the stack with no layer, for an unknown cause. So the zero of these shifts is unsure by about that much, and those from the blank were mostly more negative than the measured ones. This layer's mean shift is negative from the blank and positive from the stack with no layer, so the calculation doesn't show which way it moves a threshold.", "threshold_shift_of_all_cells_V": {"mean": -0.22, "standard_error": 0.081, "cells": 126, "mean_from_the_stack_with_no_layer": 0.052}, "r2SCAN": {"vacuum_step_hafnia_less_silica_eV": -0.658, "slab_gap_eV": 4.108, "highest_filled_state_shares": {"Si": 0.01, "O": 0.93, "Hf": 0.02, "Al": 0.01, "La": 0.03}, "lowest_empty_state_shares": {"Si": 0.22, "O": 0.66, "Hf": 0.04, "Al": 0.06, "La": 0.02}, "threshold_shift_V": -1.125, "largest_force_left_eV_per_angstrom": 0.101, "dopants": {"Al": {"effective_coordination_number": 3.94, "oxygen_bond_angstrom": 1.767, "share_of_its_oxygens_on_Si": 0.48, "share_of_its_oxygens_on_Hf": 0.48}, "La": {"effective_coordination_number": 5.92, "oxygen_bond_angstrom": 2.454, "share_of_its_oxygens_on_Si": 0.38, "share_of_its_oxygens_on_Hf": 0.85}}, "Si_O_Si_bridges": 39, "oxygens_on_one_Si": 19, "O_O_bonds": 0}, "structure_from_the_learned_potentials": {"cell_angstrom": [10.5, 10.5, 29.0], "elements": "Si Si Si O O Si O Si O O O O O Si O Si O Si O O O Si O O Si O O O O O Si Si Si O Si Si O Si O O O O Si O Si O O O O O Si Si O O O Si Si O O O Si O O Si O O O O O O O O O O Hf O Hf Hf Hf O O Hf O O O O O O Hf Hf O Hf Hf O O Hf Hf O O Hf Hf Hf O O O Hf O Hf O Hf Hf O O O O O Hf O O Hf O O O O O O O O O O Hf O O O O O Hf O O Hf O O O Hf O O Al La O Al Al O Al O O O La O O O O Al O Al", "tags": "01111111100001010101110111110010001100111110011111000000000100001001011121112222112112211221212212122121211122121112112211112121121122212122222111111111111111111111", "positions_angstrom": [[6.223, 4.49, 6.687], [5.935, 4.343, 9.785], [0.285, 2.343, 11.336], [1.617, 1.726, 10.564], [2.313, 5.56, 11.512], [3.716, 6.321, 10.934], [0.79, 5.152, 9.516], [2.547, 1.563, 16.16], [2.081, 2.597, 14.992], [4.187, 0.811, 6.036], [7.568, 8.087, 6.138], [6.368, 3.982, 8.214], [7.666, 4.291, 5.939], [5.878, 6.905, 13.209], [9.73, 7.758, 7.619], [2.757, 0.808, 11.232], [4.166, 2.169, 8.23], [6.76, 1.695, 14.193], [9.373, 4.705, 7.873], [6.06, 1.763, 12.732], [4.172, 1.593, 16.384], [0.795, 9.764, 18.99], [4.89, 8.663, 6.491], [2.275, 10.478, 15.954], [0.729, 5.911, 10.948], [7.28, 4.872, 10.587], [9.73, 5.644, 11.582], [6.671, 9.376, 10.752], [3.679, 10.112, 8.33], [10.27, 10.38, 7.346], [6.926, 9.433, 9.165], [9.988, 9.17, 8.36], [6.169, 7.696, 6.947], [6.127, 0.39, 8.512], [8.147, 5.398, 11.865], [4.845, 2.599, 12.082], [9.416, 6.224, 5.589], [9.2, 7.764, 6.084], [9.88, 3.112, 10.198], [4.694, 5.438, 9.964], [2.755, 6.506, 17.68], [0.716, 7.536, 10.994], [1.787, 8.558, 10.312], [8.571, 9.499, 9.037], [10.389, 3.931, 8.886], [6.159, 8.47, 13.62], [9.982, 1.111, 11.948], [7.979, 4.553, 13.208], [3.128, 7.618, 10.113], [6.366, 0.368, 14.968], [9.216, 4.729, 6.243], [3.746, 9.859, 6.71], [6.428, 7.874, 8.57], [5.076, 3.48, 6.081], [2.205, 9.547, 6.169], [0.645, 10.102, 6.013], [0.906, 2.618, 6.344], [0.977, 9.071, 8.98], [0.717, 1.18, 5.541], [5.379, 3.018, 10.581], [3.995, 2.358, 6.61], [5.842, 6.102, 6.648], [2.51, 2.918, 6.218], [4.596, 0.791, 8.992], [4.222, 0.678, 10.525], [0.59, 2.769, 7.964], [10.373, 3.712, 5.667], [2.181, 9.788, 11.322], [10.183, 8.895, 5.318], [0.834, 3.398, 12.463], [9.788, 3.441, 17.953], [4.621, 6.802, 12.21], [9.698, 4.691, 21.86], [1.134, 7.82, 15.588], [7.931, 10.046, 17.764], [10.229, 0.26, 18.06], [0.949, 0.556, 22.153], [6.198, 8.464, 23.25], [2.694, 3.218, 23.252], [6.198, 9.938, 21.86], [0.766, 3.175, 19.874], [9.572, 1.961, 19.378], [6.197, 1.966, 21.667], [8.803, 9.47, 15.96], [4.396, 6.105, 20.017], [4.446, 1.921, 23.625], [0.948, 1.926, 23.625], [6.072, 0.21, 18.262], [6.384, 1.827, 19.408], [9.698, 3.22, 23.252], [2.699, 9.941, 21.866], [0.385, 9.507, 16.123], [6.195, 3.217, 23.252], [7.931, 8.506, 19.193], [0.948, 7.174, 23.626], [9.701, 8.469, 23.254], [2.536, 2.122, 19.53], [2.698, 1.968, 21.666], [10.494, 8.483, 18.022], [4.447, 0.554, 22.152], [4.445, 5.803, 22.145], [2.693, 7.638, 19.549], [6.201, 7.215, 21.663], [8.13, 1.565, 17.686], [7.944, 1.922, 23.623], [6.244, 7.359, 19.572], [7.346, 6.896, 12.218], [4.354, 5.167, 18.073], [7.949, 7.172, 23.619], [0.947, 5.808, 22.149], [7.976, 4.697, 18.249], [0.944, 4.368, 23.678], [4.384, 1.345, 19.912], [1.08, 6.134, 19.941], [2.974, 3.989, 18.914], [4.446, 4.363, 23.673], [0.913, 4.67, 18.492], [9.648, 5.866, 18.261], [9.704, 1.971, 21.668], [2.698, 8.467, 23.252], [0.843, 8.639, 20.225], [2.339, 5.604, 14.386], [0.94, 4.815, 16.491], [5.806, 3.352, 18.059], [7.946, 4.364, 23.674], [6.267, 6.008, 18.069], [9.7, 9.941, 21.865], [6.524, 8.816, 16.55], [7.923, 6.06, 20.05], [6.197, 4.688, 21.86], [9.683, 7.368, 19.554], [4.231, 4.458, 16.266], [4.449, 7.17, 23.618], [2.696, 7.218, 21.665], [9.708, 7.22, 21.666], [1.001, 0.656, 20.004], [7.946, 5.803, 22.147], [7.925, 3.28, 19.699], [2.694, 4.691, 21.863], [7.947, 0.553, 22.152], [4.45, 9.611, 23.677], [7.946, 9.613, 23.678], [0.95, 9.617, 23.682], [2.496, 3.935, 13.515], [4.586, 8.422, 19.133], [8.033, 0.656, 20.047], [1.798, 6.245, 15.923], [4.45, 9.674, 17.062], [3.391, 1.761, 12.43], [7.305, 8.812, 12.221], [5.159, 3.016, 16.426], [6.231, 3.037, 15.006], [9.41, 0.56, 13.473], [8.087, 4.513, 16.168], [1.848, 1.991, 17.562], [0.036, 0.538, 14.782], [10.004, 2.893, 15.768], [2.334, 9.45, 18.455], [4.408, 3.947, 12.852], [6.02, 5.952, 14.442], [8.351, 9.63, 13.327], [7.263, 9.331, 14.999], [8.359, 1.865, 14.109], [7.108, 4.634, 14.738]]}, "structure_after_r2SCAN": {"cell_angstrom": [10.5, 10.5, 29.0], "elements": "Si Si Si O O Si O Si O O O O O Si O Si O Si O O O Si O O Si O O O O O Si Si Si O Si Si O Si O O O O Si O Si O O O O O Si Si O O O Si Si O O O Si O O Si O O O O O O O O O O Hf O Hf Hf Hf O O Hf O O O O O O Hf Hf O Hf Hf O O Hf Hf O O Hf Hf Hf O O O Hf O Hf O Hf Hf O O O O O Hf O O Hf O O O O O O O O O O Hf O O O O O Hf O O Hf O O O Hf O O Al La O Al Al O Al O O O La O O O O Al O Al", "tags": "01111111100001010101110111110010001100111110011111000000000100001001011121112222112112211221212212122121211122121112112211112121121122212122222111111111111111111111", "positions_angstrom": [[6.223, 4.49, 6.687], [5.893, 4.343, 9.761], [0.24, 2.336, 11.277], [1.547, 1.676, 10.493], [2.29, 5.55, 11.473], [3.666, 6.3, 10.862], [0.777, 5.141, 9.518], [2.323, 1.531, 15.992], [1.872, 2.588, 14.843], [4.187, 0.811, 6.036], [7.568, 8.087, 6.138], [6.368, 3.982, 8.214], [7.666, 4.291, 5.939], [5.798, 6.896, 13.135], [9.73, 7.758, 7.619], [2.694, 0.796, 11.198], [4.166, 2.169, 8.23], [6.604, 1.668, 14.104], [9.373, 4.705, 7.873], [5.918, 1.705, 12.643], [3.946, 1.58, 16.22], [0.567, 9.776, 18.856], [4.89, 8.663, 6.491], [2.089, 10.442, 15.768], [0.693, 5.89, 10.957], [7.226, 4.88, 10.552], [9.67, 5.647, 11.547], [6.618, 9.381, 10.717], [3.679, 10.112, 8.33], [10.27, 10.38, 7.346], [6.921, 9.439, 9.149], [9.988, 9.17, 8.36], [6.169, 7.696, 6.947], [6.127, 0.39, 8.512], [8.09, 5.404, 11.827], [4.739, 2.596, 12.013], [9.416, 6.224, 5.589], [9.2, 7.764, 6.084], [9.818, 3.094, 10.15], [4.643, 5.425, 9.89], [2.558, 6.557, 17.466], [0.691, 7.517, 10.99], [1.763, 8.536, 10.31], [8.571, 9.499, 9.037], [10.389, 3.931, 8.886], [6.051, 8.462, 13.538], [9.942, 1.12, 11.921], [7.884, 4.553, 13.156], [3.088, 7.601, 10.051], [6.225, 0.347, 14.891], [9.216, 4.729, 6.243], [3.746, 9.859, 6.71], [6.428, 7.874, 8.57], [5.076, 3.48, 6.081], [2.205, 9.547, 6.169], [0.645, 10.102, 6.013], [0.906, 2.618, 6.344], [0.977, 9.071, 8.98], [0.717, 1.18, 5.541], [5.324, 3.019, 10.532], [3.995, 2.358, 6.61], [5.842, 6.102, 6.648], [2.51, 2.918, 6.218], [4.596, 0.791, 8.992], [4.175, 0.694, 10.513], [0.59, 2.769, 7.964], [10.373, 3.712, 5.667], [2.162, 9.764, 11.316], [10.183, 8.895, 5.318], [0.797, 3.451, 12.33], [9.558, 3.473, 17.848], [4.567, 6.8, 12.12], [9.441, 4.712, 21.679], [0.863, 7.806, 15.402], [7.696, 10.085, 17.643], [9.966, 0.236, 17.952], [0.692, 0.578, 21.972], [5.941, 8.486, 23.069], [2.437, 3.239, 23.072], [5.941, 9.96, 21.68], [0.546, 3.198, 19.73], [9.329, 1.977, 19.237], [5.94, 1.987, 21.487], [8.613, 9.431, 15.872], [4.136, 6.12, 19.813], [4.189, 1.943, 23.444], [0.691, 1.948, 23.445], [5.835, 0.263, 18.081], [6.117, 1.857, 19.256], [9.441, 3.241, 23.072], [2.442, 9.962, 21.686], [0.185, 9.486, 16.019], [5.938, 3.238, 23.071], [7.696, 8.523, 19.044], [0.691, 7.196, 23.445], [9.444, 8.49, 23.074], [2.289, 2.144, 19.36], [2.441, 1.99, 21.486], [10.313, 8.462, 17.878], [4.191, 0.576, 21.971], [4.188, 5.824, 21.965], [2.456, 7.658, 19.388], [5.944, 7.236, 21.482], [7.94, 1.596, 17.495], [7.687, 1.943, 23.443], [6.004, 7.372, 19.392], [7.286, 6.898, 12.174], [4.109, 5.178, 17.868], [7.692, 7.193, 23.438], [0.69, 5.829, 21.969], [7.742, 4.72, 18.119], [0.687, 4.39, 23.498], [4.128, 1.36, 19.739], [0.852, 6.168, 19.758], [2.73, 3.994, 18.698], [4.189, 4.384, 23.493], [0.669, 4.691, 18.345], [9.407, 5.891, 18.103], [9.447, 1.992, 21.488], [2.442, 8.488, 23.072], [0.6, 8.668, 20.095], [2.182, 5.647, 14.265], [0.727, 4.824, 16.345], [5.542, 3.36, 17.906], [7.689, 4.385, 23.494], [6.018, 6.011, 17.895], [9.443, 9.962, 21.685], [6.315, 8.785, 16.45], [7.669, 6.076, 19.874], [5.94, 4.71, 21.68], [9.44, 7.395, 19.39], [3.998, 4.428, 16.058], [4.192, 7.191, 23.438], [2.44, 7.239, 21.485], [9.452, 7.242, 21.486], [0.77, 0.68, 19.84], [7.69, 5.824, 21.967], [7.672, 3.29, 19.547], [2.438, 4.712, 21.683], [7.691, 0.574, 21.972], [4.193, 9.633, 23.496], [7.689, 9.634, 23.497], [0.693, 9.638, 23.502], [2.421, 3.962, 13.46], [4.351, 8.463, 19.001], [7.771, 0.671, 19.856], [1.568, 6.264, 15.778], [4.234, 9.666, 16.906], [3.279, 1.78, 12.384], [7.231, 8.793, 12.174], [4.933, 2.997, 16.275], [6.057, 3.012, 14.896], [9.266, 0.577, 13.4], [7.882, 4.507, 16.068], [1.588, 1.951, 17.381], [-0.181, 0.59, 14.762], [9.785, 2.868, 15.687], [2.097, 9.475, 18.294], [4.332, 3.956, 12.773], [5.886, 5.947, 14.371], [8.249, 9.634, 13.259], [7.094, 9.298, 14.926], [8.19, 1.877, 13.975], [6.94, 4.601, 14.636]]}, "run_times": ["melt and quench of 2 cells with the learned potential PET-MAD, 64 runs (164 atoms): 3,128 to 5,920 s each on 4 vCPUs (AMD EPYC).", "r²SCAN relaxation, 128 runs (164 atoms): 128 to 1,549 s each on 16 vCPUs (AMD EPYC, Intel Xeon).", "HSE06 single point, 4 runs (164 atoms): 584 to 747 s each on 16 vCPUs (Intel Xeon)."]}